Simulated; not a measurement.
{"formula": "CoV2Te6", "space_group": "C2/m", "property": "one free layer's structure and bands, and the energy to peel it off the crystal", "method": {"name": "r²SCAN+rVV10", "program": "dft", "known_error": "Layers with moments or a Hubbard U are all but untested against measurement, and in our tests of r²SCAN+rVV10 on others its exfoliation energies lay within the wide scatter of measurements for three crystals and 35% under the one measurement for a fourth, and of gapless layers only graphene has been compared, whose work function it put 0.3 eV too low."}, "notes": ["Energies are for each Å² that the layer has in the crystal.", "The layer's values leave out spin–orbit coupling.", "The free layer keeps the order of spins that it has within the crystal, though the crystal as a whole is antiferromagnetic, and no other was tried.", "r²SCAN can give a metal moments that the real one lacks, so the layer's may be false, and so may the bands that it has with them.", "The shortest contact between the crystal's layers is Te–Te.", "The layer was relaxed with about 14 Å of vacuum between its images, keeping its symmetry, and wasn't tested for distortions or unstable vibrations. Its cell is converged to about 0.3% by its stress, with any steps made between relaxations in fixed cells.", "The space group and the ground state are the bulk crystal's, as are the sizes of the errors in the later notes, though their warnings about the method hold for the layer too.", "The remaining notes are on the crystal's structure and ground state.", "r²SCAN+rVV10 can give a metal moments that are too large, or that the real one lacks, and can choose the wrong order."], "caution": "Some of these results are doubtful; see the notes after them.", "values": {"exfoliation_energy_meV_per_Å2": 24.9, "exfoliation_energy_meV_per_atom": 101, "exfoliation_energy_without_relaxing_the_layer_meV_per_Å2": 30.4, "layer_band_gap_eV": 0.0, "layer_states_at_fermi_level_per_eV_per_atom": 0.31, "layer_work_function_eV": 5.07, "layer_magnetic_order": "ferromagnetic", "layer_net_moment_μB_per_formula_unit": 2.76, "layer_thickness_between_outermost_nuclei_Å": 3.64, "layer_strain_when_freed_percent": {"least": -5.9, "greatest": -1.4}, "layer_spacing_in_the_crystal_Å": 6.19, "shortest_contact_between_layers_Å": 3.7}, "structure": {"free_layer": {"layer_group_in_its_standard_setting": "c2/m11", "cell": {"a": 3.579, "b": 9.59, "gamma": 100.76}, "columns": ["element", "x", "y", "height_Å", "moment_within_its_sphere_μB"], "atoms": [["Co", 0.0, 0.0, 0.0, -0.18], ["V", 0.6747, 0.3495, -0.004, -1.51], ["V", 0.3252, 0.6505, 0.004, -1.51], ["Te", 0.2209, 0.4417, -1.82, 0.12], ["Te", 0.8936, 0.7873, -1.584, 0.08], ["Te", 0.5532, 0.1064, -1.515, 0.05], ["Te", 0.4468, 0.8936, 1.515, 0.05], ["Te", 0.1064, 0.2127, 1.584, 0.08], ["Te", 0.7791, 0.5583, 1.82, 0.12]], "relaxed_in": "r²SCAN+rVV10"}, "bulk_crystal": {"cell": {"a": 14.262, "b": 3.629, "c": 8.95, "beta": 103.89}, "sites": [["Co", "2a", 0, 0, 0], ["V", "4i", 0.3151, 0, 0.6413], ["Te", "4i", 0.0375, 0, 0.2924], ["Te", "4i", 0.3216, 0, 0.3462], ["Te", "4i", 0.3709, 0, 0.9587]], "relaxed_in": "r²SCAN+rVV10", "starting_structure": "a calculated one from the Open Quantum Materials Database"}}, "ground_state": {"method": "r²SCAN+rVV10", "program": "dft", "energy_above_hull_meV_per_atom": 86, "magnetic_order": "antiferromagnetic", "kind_of_order_is_decided_in_this_method": false}, "notes_on_the_results": {"notes": ["The layer's energy falls unusually far as it relaxes. That may mean that its electrons have settled in another state than the crystal's, and then its values are false.", "The remaining notes are on the crystal's structure and ground state.", "The crystal's relaxation moved far from the starting structure.", "The magnetic order is undecided, since the lowest states are too close to rank with confidence."]}, "run_times": {"this_property": ["r²SCAN+rVV10 single point, 11 runs (spin-polarised): from 21 s (9 atoms, 96 k-points, cell with vacuum) to 6.4 min (18 atoms, 540 k-points) on 16 vCPUs, summing to 39 min.", "r²SCAN+rVV10 relaxation in a fixed cell, 7 runs (9 atoms, 90 k-points, spin-polarised, cell with vacuum): from 21 s (4 steps) to 58 s (11 steps) on 16 vCPUs, summing to 4.3 min.", "r²SCAN+rVV10 single point with band energies (9 atoms, 96 k-points, bands at 123 k-points, spin-polarised, cell with vacuum): 37 s on 16 vCPUs (AMD EPYC).", "Together these used 12 vCPU-hours."]}}